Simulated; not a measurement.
{"formula": "Ba3Mg7Sn4", "space_group": "C2/m", "property": "relaxed structure and formation energy", "method": {"name": "r²SCAN", "program": "dft", "known_error": "On alloys and other crystals with few anions or none in our tests, it missed measured formation enthalpies by 0.05 eV per atom and volumes by 1.5% on average. Its competing phases and elements may have used any of our builds. Put on one zero, their energies agreed within 0.13 meV per atom in nine of ten, but about one magnetic run in fifty ended in another state."}, "notes": ["A learned potential took the relaxation's first steps, and DFT finished it. No distortion of lower symmetry was looked for, except any that an order of spins or orbitals brings, so the crystal may be unstable against one.", "The values with spin–orbit coupling rest on a further run, with no atom moved. All the others leave it out.", "The hull is built from a list of measured and predicted phases of these elements, in the same method. Most of those were relaxed by a learned potential and then loosely by DFT, which in a few left the potential's cell as it was.", "The states at the Fermi level are averaged over about 0.1 eV.", "A label such as Ba1 counts that element's sites, in the structure's order.", "The formation energy is relative to bcc Ba, hcp Mg and grey Sn.", "Our list of phases has no other structure of this formula, so none was compared.", "r²SCAN puts grey tin, the reference for Sn, about 0.1 eV per atom too far below white tin, the metal (against the real difference in Mehl et al., arXiv:2010.07168). So a metal's formation energy can be about 0.1 eV too high for each Sn atom, as our fit to measured intermetallics also finds, with a wide scatter. That changes its energy above the hull only where elemental Sn is a competing phase."], "values": {"formation_energy_eV_per_atom": -0.461, "energy_above_hull_meV_per_atom": 46, "cohesive_energy_eV_per_atom": 2.68, "band_gap_eV": 0.0, "states_at_fermi_level_per_eV_per_atom": 0.33, "unenhanced_sommerfeld_coefficient_mJ_per_K2_per_mol_of_atoms": 0.77, "density_g_per_cm3": 4.27, "volume_Å3_per_atom": 29.34, "magnetic_order": "none", "formation_energy_with_spin_orbit_eV_per_atom": -0.462, "band_gap_with_spin_orbit_eV": 0.0, "states_at_fermi_level_with_spin_orbit_per_eV_per_atom": 0.33, "dimensions_of_bonding": 3, "is_polar": false, "nearest_neighbours_Å": {"Mg–Sn": 2.94, "Ba–Sn": 3.56}, "neighbours": {"Ba1": "6 Sn (2 at 3.62 and 4 at 3.67 Å) and 10 Mg (2 at 3.89, 4 at 3.97 and 4 at 4.12 Å)", "Ba2": "4 Sn (2 at 3.56 and 2 at 3.58 Å) and 10 Mg at 3.57 to 3.86 Å [2 more Sn at 4.16 to 4.27 Å]", "Mg1": "2 Sn at 3.11 Å, 6 Mg (4 at 3.31 and 2 at 3.45 Å) and 4 Ba at 3.86 Å", "Mg2": "3 Sn (2 at 2.94 and 1 at 3.11 Å), 5 Mg (2 at 3.39, 1 at 3.45 and 2 at 3.71 Å) and 4 Ba (2 at 3.62, 1 at 3.66 and 1 at 3.89 Å)", "Mg3": "4 Sn (2 at 2.95, 1 at 3.04 and 1 at 3.07 Å), 1 Mg at 3.22 Å and 5 Ba (2 at 3.57, 1 at 3.82 and 2 at 3.97 Å) [2 more Mg at 3.91 Å]", "Mg4": "3 Sn (1 at 2.94 and 2 at 3.17 Å), 5 Mg (1 at 3.22, 2 at 3.31 and 2 at 3.39 Å) and 4 Ba (1 at 3.71, 1 at 3.73 and 2 at 4.12 Å)", "Sn1": "6 Mg at 2.95 to 3.17 Å and 3 Ba (2 at 3.56 and 1 at 3.62 Å) [1 more Ba at 4.16 Å]", "Sn2": "5 Mg (3 at 2.94, 1 at 3.07 and 1 at 3.11 Å) and 4 Ba (2 at 3.58 and 2 at 3.67 Å) [1 more Ba at 4.27 Å]"}, "lowest_mixture_of_other_formulas": [{"formula": "BaMgSn", "space_group": "P4/nmm", "share_of_atoms": 0.557, "formation_energy_eV_per_atom": -0.699}, {"formula": "Ba2Mg12Sn7", "space_group": "P-3", "share_of_atoms": 0.3, "formation_energy_eV_per_atom": -0.392, "structure_is_from": "Alexandria"}, {"formula": "Mg", "share_of_atoms": 0.143}], "energy_above_that_mixture_meV_per_atom": 46}, "structure": {"cell": {"a": 18.46, "b": 4.908, "c": 11.073, "beta": 125.04}, "sites": [["Ba", "2a", 0, 0, 0], ["Ba", "4i", 0.3029, 0, 0.3008], ["Mg", "2c", 0, 0, 0.5], ["Mg", "4i", 0.1586, 0, 0.4279], ["Mg", "4i", 0.3239, 0, 0.9774], ["Mg", "4i", 0.4951, 0, 0.696], ["Sn", "4i", 0.1265, 0, 0.8431], ["Sn", "4i", 0.346, 0, 0.7234]], "relaxed_in": "r²SCAN", "before_relaxation": {"source": "a calculated one from the Alexandria database", "space_group": "C2/m", "cell": {"a": 18.436, "b": 4.954, "c": 11.074, "beta": 125.11}, "sites": [["Ba", "2a", 0, 0, 0], ["Ba", "4i", 0.3033, 0, 0.3021], ["Mg", "2c", 0, 0, 0.5], ["Mg", "4i", 0.1563, 0, 0.4279], ["Mg", "4i", 0.3245, 0, 0.9762], ["Mg", "4i", 0.4958, 0, 0.6945], ["Sn", "4i", 0.1269, 0, 0.8438], ["Sn", "4i", 0.3459, 0, 0.7228]]}}, "notes_on_the_results": {"notes": ["The relaxed crystal is itself among the listed phases, one from Alexandria.", "No moments survive from a start with parallel spins."]}, "run_times": {"relaxation_and_ground_state": ["The learned potential PET-MAD, first guess at the structure, which DFT may not use (14 atoms): 22 s on 4 vCPUs (AMD EPYC).", "r²SCAN single point, 2 runs (14 atoms): 19 s (96 k-points, light settings) and 39 s (30 k-points, spin-polarised) on 4 vCPUs (AMD EPYC).", "r²SCAN single point, 2 runs (14 atoms): 16 s (240 k-points) and 16 s (96 k-points, spin-polarised, light settings) on 16 vCPUs (AMD EPYC).", "r²SCAN relaxation (14 atoms, 96 k-points, 5 steps): 17 s on 16 vCPUs (AMD EPYC).", "r²SCAN single point with band energies (14 atoms, 120 k-points, bands at 182 k-points): 22 s on 16 vCPUs (AMD EPYC).", "r²SCAN single point with density of states (14 atoms, 54 k-points, 432-point k-mesh for the density of states): 20 s on 16 vCPUs (AMD EPYC).", "r²SCAN+SOC single point with density of states (14 atoms, 54 k-points, 432-point k-mesh for the density of states): 49 s on 16 vCPUs (AMD EPYC).", "Together these used 43 vCPU-minutes."]}}